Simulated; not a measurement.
{"formula": "Ta2Nb3In", "space_group": "P4/mmm", "property": "electric field gradients and quadrupole couplings", "method": {"name": "r²SCAN", "program": "dft", "known_error": "In our tests on 74 crystals, 83 quadrupole couplings of various elements lay typically 10% from the measured ones, and within 25% four times in five, though small ones can be far off."}, "notes": ["The gradients are for atoms at rest. Vzz is the tensor's principal value of largest size. A coupling is the size of eQVzz/h, for the isotope's tabulated quadrupole moment Q (Stone, IAEA, INDC(NDS)-0833, 2021). A site's number counts its element's sites in the structure's order.", "Spin–orbit coupling is left out, which can move the gradients at and beside Ta and In. In our tests it moved some heavy elements' by next to nothing, and Bi's in Bi₂Se₃ by over half."], "caution": "Some of these results are doubtful; see the notes after them.", "structure": {"cell": {"a": 3.413, "c": 9.554}, "sites": [["Ta", "2g", 0, 0, 0.1685], ["Nb", "1c", 0.5, 0.5, 0], ["Nb", "2h", 0.5, 0.5, 0.3232], ["In", "1b", 0, 0, 0.5]], "relaxed_in": "r²SCAN", "starting_structure": "a calculated one from the Alexandria database"}, "values": {"sites": {"Ta": {"Vzz_1e21_V_per_m2": 5.08, "asymmetry": 0.0, "isotope": "181Ta", "quadrupole_coupling_size_MHz": 389, "highest_NQR_line_MHz": 83.4}, "Nb1": {"Vzz_1e21_V_per_m2": 0.24, "asymmetry": 0.0, "isotope": "93Nb", "quadrupole_coupling_size_MHz": 1.84, "highest_NQR_line_MHz": 0.307}, "Nb2": {"Vzz_1e21_V_per_m2": 1.82, "asymmetry": 0.0, "isotope": "93Nb", "quadrupole_coupling_size_MHz": 14.1, "highest_NQR_line_MHz": 2.34}, "In": {"Vzz_1e21_V_per_m2": -3.82, "asymmetry": 0.0, "Vzz_axis": "along c (towards a neighbouring Ta)", "isotope": "115In", "quadrupole_coupling_size_MHz": 71.2, "highest_NQR_line_MHz": 11.9}}}, "ground_state": {"method": "r²SCAN", "program": "dft", "energy_above_hull_meV_per_atom": 29, "magnetic_order": "none"}, "notes_on_the_results": {"notes": ["By Löwdin's projections, In's p orbital along the axis of Vzz holds 0.87 electrons, and the two across it 0.80 each on average. These counts move charge from anions to cations, so they compare only between sites with like neighbours, and to about 0.03 electron. In our tests an imbalance of under 0.2 electron followed the gradient poorly.", "At Ta, Nb1 and Nb2, a coarser mesh of k-points may change the gradient by up to a quarter, or by 0.04 × 10²¹ V/m² where it is small."]}, "run_times": {"this_property": ["r²SCAN single point with electric field gradients (6 atoms, 3,468 k-points): 9 s on 16 vCPUs (AMD EPYC).", "r²SCAN single point with electric field gradients (6 atoms, 1,690 k-points): 15 s on 4 vCPUs (AMD EPYC).", "r²SCAN single point (6 atoms, 768 k-points): 13 s on 4 vCPUs (AMD EPYC).", "Together these used 4.3 vCPU-minutes."]}}